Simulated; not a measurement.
{"material": "amorphous Hf₄₇Al₃₃Si₂₀ oxide", "family": "amorphous high-κ oxides", "design": {"base": "Hf", "second": "Si", "second_percent": 20, "third": "Al", "third_percent": 33, "fourth": null, "fourth_percent": 0, "nitrogen": 0}, "nominal_atomic_percent": {"Al": 11.64, "Hf": 16.58, "O": 64.73, "Si": 7.05}, "method": "One cell of this glass, which learned potentials quenched from the melt and DFT then relaxed. One cell's values scatter about the glass's. Springs kept the hot anions from pairing. So fast a quench leaves more disorder than a real glass has, and the composition may really crystallise or unmix. VASP then calculated the cells in r²SCAN+rVV10 at one k-point, without spin. A cell counts as relaxed if no force is over 0.15 eV/Å. A learned potential proposes how the ions follow a strain or a field, and directions in which it slides are pinned. That can leave one cell's modulus a fifth too high. The moduli are Voigt's averages, an upper bound. Neighbours are counted within 1.32 times the cation's usual distance to its three nearest anions, and their means are over the cations. The mean bond length averages each kind of bond's median. The formation energy is from the elements' crystals and molecules, whose runs had their own cutoff and k-meshes, with no correction. The electrons' responses are plain r²SCAN's. The spectrum is of independent electrons on a finer mesh, with the empty bands raised by HSE06's shift. Tauc's line is fitted where α is 30,000 to 200,000 per cm, and no gap is given where it ends well below the cells' lowest transitions. The index is at 633 nm, from ε∞ in a finite field, with that spectrum's dispersion.", "check_against_measurements": {"summary": "Against measurements on dense films and bulk glasses of oxides and oxynitrides, this method's mean error, and its root-mean-square error in a change, were: density 1% low and 5% (45 cases); Young's modulus 18% low and 21% (29 cases); index 1% high and 3% (34 cases); dielectric constant κ 3% low and 37% (76 cases); Tauc gap 13% low and 23% (31 cases, and 1 with no value). Over amorphous materials of all sorts, they were 1% high and 2% for 50 bond lengths, and 1% high and 13% for 53 coordination numbers. No formation energy or thermal conductivity was compared.", "properties": {"density": {"bar": "met", "least_change_taken_as_resolved": "12%"}, "Young's modulus": {"bar": "missed, with an error in a change of 21% (23% among films), against a bar of 11% and 64% for predicting no change", "least_change_taken_as_resolved": "26%"}, "refractive index": {"bar": "missed, with an error in a change of 4.1% among films, against a bar of 3.5% and 19% for predicting no change", "least_change_taken_as_resolved": "7%"}, "dielectric constant κ": {"bar": "missed, with an error in a change of 37% (45% among films), against a bar of 15% and 90% for predicting no change", "least_change_taken_as_resolved": "57%"}, "Tauc gap": {"bar": "missed, with an error in a change of 23%, against a bar of 9% and 39% for predicting no change", "least_change_taken_as_resolved": "26%"}, "mean bond length": {"bar": "missed, with an error in a change of 2.7% among films, against a bar of 2% and 22% for predicting no change", "least_change_taken_as_resolved": "4%"}, "mean coordination number": {"bar": "missed, with an error in a change of 13% (15% among films), against a bar of 10% and 69% for predicting no change", "least_change_taken_as_resolved": "17%"}}}, "atoms_in_the_cell": {"Al": 12, "Hf": 17, "O": 66, "Si": 7}, "density_g_per_cm3": 6.692, "youngs_modulus_gpa": 168.057, "mean_coordination": 5.667, "mean_bond_length_angstrom": 1.978, "formation_energy_ev_per_atom": -3.427, "static_dielectric_constant": 12.672, "refractive_index": 1.907, "tauc_gap_ev": 5.745, "bulk_modulus_gpa": 118.138, "shear_modulus_gpa": 66.536, "electronic_dielectric_constant": 3.557, "hse06_gap_between_levels_at_gamma_ev": 5.466, "failures": [], "structure_from_the_learned_potential": {"cubic_cell_side_angstrom": 10.486, "positions_angstrom": {"Al": [[6.619, 6.368, 6.874], [2.204, 6.168, 8.231], [2.586, 4.461, 2.143], [2.655, 8.062, 2.564], [7.372, 4.736, 8.952], [6.942, 7.681, 2.168], [4.689, 2.916, 4.14], [3.742, 9.934, 4.323], [10.394, 0.798, 2.842], [2.638, 3.669, 10.045], [4.479, 6.629, 0.229], [10.225, 5.65, 10.061]], "Hf": [[10.42, 6.001, 2.761], [7.859, 0.934, 9.309], [10.392, 8.79, 8.302], [2.502, 0.818, 6.911], [9.859, 8.441, 0.877], [7.573, 3.06, 3.753], [9.759, 8.708, 4.177], [4.668, 6.234, 3.854], [0.34, 3.134, 4.637], [2.815, 1.364, 2.255], [2.908, 8.672, 9.569], [5.545, 9.961, 7.404], [5.536, 4.117, 1.232], [8.896, 0.539, 6.083], [0.052, 3.327, 7.976], [0.772, 0.818, 10.019], [5.923, 2.746, 7.276]], "O": [[5.395, 8.087, 10.009], [5.003, 0.985, 1.343], [3.295, 7.86, 0.917], [1.236, 10.412, 8.199], [2.417, 5.538, 6.662], [9.57, 2.205, 10.384], [5.565, 6.396, 1.831], [9.468, 2.379, 2.62], [6.408, 7.439, 3.99], [6.322, 8.164, 6.544], [9.707, 7.284, 9.409], [5.338, 9.854, 5.195], [9.516, 10.113, 9.751], [1.078, 9.113, 10.37], [9.506, 1.58, 7.834], [7.498, 3.375, 1.479], [7.186, 6.696, 8.579], [1.298, 4.95, 9.22], [4.462, 1.282, 6.956], [5.621, 0.68, 9.221], [1.353, 1.825, 3.593], [6.14, 2.813, 5.26], [3.97, 1.301, 4.004], [9.464, 9.804, 2.352], [7.887, 9.49, 4.791], [10.207, 4.553, 6.318], [0.835, 8.02, 2.874], [6.819, 1.344, 3.168], [10.209, 0.177, 4.524], [3.596, 4.989, 0.579], [2.943, 6.088, 2.82], [8.762, 7.355, 2.687], [9.08, 4.708, 4.05], [0.978, 0.709, 1.462], [7.132, 0.868, 7.085], [3.924, 3.266, 2.49], [3.731, 4.261, 4.826], [0.435, 6.638, 0.923], [9.193, 4.614, 8.981], [1.214, 2.439, 6.344], [3.073, 0.423, 10.295], [6.304, 9.329, 2.337], [1.57, 7.769, 8.139], [8.11, 6.403, 5.96], [8.941, 2.354, 5.163], [1.646, 2.468, 8.984], [3.799, 8.041, 4.011], [6.125, 5.111, 10.175], [7.134, 2.836, 8.991], [2.438, 10.094, 5.496], [3.736, 9.545, 7.953], [7.272, 9.356, 8.704], [4.218, 3.849, 7.49], [4.296, 2.788, 10.167], [7.774, 7.909, 0.499], [1.892, 3.154, 1.076], [3.576, 6.706, 9.124], [9.721, 4.622, 1.12], [1.133, 4.474, 3.327], [2.915, 9.89, 2.709], [10.368, 6.753, 4.802], [5.968, 4.321, 3.317], [6.79, 4.609, 7.287], [9.723, 9.168, 6.484], [5.003, 6.017, 5.983], [7.467, 0.64, 0.712]], "Si": [[6.469, 0.368, 1.93], [6.939, 7.988, 9.556], [3.828, 4.882, 6.333], [4.515, 1.18, 10.259], [9.358, 5.639, 5.437], [9.101, 3.117, 1.169], [6.479, 8.711, 4.998]]}}, "structure_relaxed_by_dft": {"cubic_cell_side_angstrom": 10.459, "positions_angstrom": {"Al": [[6.598, 6.358, 6.851], [2.181, 6.151, 8.189], [2.563, 4.436, 2.116], [2.662, 8.022, 2.537], [7.334, 4.739, 8.935], [6.941, 7.649, 2.174], [4.673, 2.901, 4.13], [3.722, 9.899, 4.308], [10.354, 0.796, 2.84], [2.65, 3.652, 9.991], [4.513, 6.577, 0.176], [10.195, 5.641, 10.038]], "Hf": [[10.405, 5.995, 2.751], [7.856, 0.936, 9.29], [10.344, 8.78, 8.29], [2.492, 0.803, 6.9], [9.868, 8.437, 0.894], [7.551, 3.072, 3.755], [9.74, 8.69, 4.198], [4.653, 6.205, 3.833], [0.337, 3.125, 4.624], [2.803, 1.348, 2.245], [2.915, 8.633, 9.536], [5.535, 9.938, 7.395], [5.51, 4.093, 1.222], [8.859, 0.55, 6.07], [0.055, 3.322, 7.964], [0.794, 0.827, 9.998], [5.9, 2.744, 7.27]], "O": [[5.39, 8.08, 9.93], [5.005, 0.981, 1.349], [3.325, 7.817, 0.897], [1.208, 10.386, 8.176], [2.38, 5.529, 6.617], [9.561, 2.212, 10.349], [5.561, 6.375, 1.822], [9.432, 2.379, 2.614], [6.395, 7.403, 3.989], [6.291, 8.145, 6.538], [9.671, 7.27, 9.405], [5.313, 9.837, 5.187], [9.51, 10.088, 9.763], [1.097, 9.087, 10.341], [9.476, 1.567, 7.832], [7.47, 3.382, 1.462], [7.18, 6.674, 8.554], [1.279, 4.927, 9.177], [4.447, 1.295, 6.953], [5.626, 0.641, 9.213], [1.346, 1.815, 3.581], [6.12, 2.816, 5.254], [3.953, 1.289, 3.995], [9.423, 9.777, 2.378], [7.861, 9.468, 4.798], [10.171, 4.543, 6.313], [0.833, 8.013, 2.849], [6.801, 1.35, 3.18], [10.177, 0.201, 4.526], [3.572, 4.965, 0.567], [2.925, 6.064, 2.803], [8.746, 7.326, 2.693], [9.057, 4.705, 4.041], [0.964, 0.678, 1.469], [7.097, 0.891, 7.083], [3.909, 3.251, 2.478], [3.715, 4.235, 4.823], [0.471, 6.617, 0.913], [9.153, 4.606, 8.966], [1.193, 2.423, 6.335], [3.066, 0.419, 10.278], [6.297, 9.299, 2.349], [1.552, 7.751, 8.124], [8.094, 6.414, 5.939], [8.905, 2.365, 5.166], [1.671, 2.454, 8.936], [3.797, 8.019, 3.997], [6.042, 5.138, 10.125], [7.093, 2.842, 9.001], [2.417, 10.053, 5.479], [3.709, 9.546, 7.925], [7.313, 9.336, 8.669], [4.186, 3.863, 7.504], [4.306, 2.772, 10.134], [7.757, 7.898, 0.51], [1.891, 3.112, 1.042], [3.573, 6.664, 9.066], [9.689, 4.625, 1.117], [1.127, 4.441, 3.293], [2.918, 9.851, 2.682], [10.365, 6.736, 4.792], [5.931, 4.31, 3.308], [6.768, 4.602, 7.258], [9.704, 9.148, 6.456], [4.98, 6.008, 5.971], [7.475, 0.651, 0.729]], "Si": [[6.47, 0.366, 1.941], [6.951, 7.976, 9.525], [3.802, 4.877, 6.321], [4.518, 1.163, 10.239], [9.338, 5.633, 5.427], [9.075, 3.115, 1.16], [6.451, 8.689, 4.985]]}}, "run_times": ["melt and quench on the learned potential PET-MAD-S 1.6 (with VASP's single points, to correct its pressure), 6 runs (102 atoms): 6,188 to 7,938 s each on 4 vCPUs (AMD EPYC).", "r²SCAN+rVV10 relaxation in VASP, 6 runs (102 atoms): 309 to 886 s each on 16 vCPUs (AMD EPYC).", "r²SCAN response to a field in VASP, 4 runs (102 atoms): 1,476 to 1,637 s each on 16 vCPUs (AMD EPYC).", "r²SCAN+rVV10 force constants in VASP, 4 runs (102 atoms): 481 to 550 s each on 16 vCPUs (AMD EPYC, Intel Xeon).", "r²SCAN+rVV10 elastic constants in VASP, 6 runs (102 atoms): 950 to 1,512 s each on 16 vCPUs (AMD EPYC).", "HSE06 levels in VASP, 4 runs (102 atoms): 191 to 254 s each on 16 vCPUs (AMD EPYC).", "r²SCAN optical spectrum in VASP, 4 runs (102 atoms): 358 to 960 s each on 16 vCPUs (AMD EPYC, Intel Xeon)."]}